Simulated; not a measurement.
{"formula": "FeS", "space_group": "Cmme", "property": "band gap and magnetic moments under pressure", "method": {"name": "r²SCAN+rVV10, from cells of slightly less and more volume with the shape and atoms relaxed, at 0 K", "program": "dft", "known_error": "In our tests of r²SCAN on nine mostly stiff crystals without moments, the gap's dE/d ln V was on average 1.0 eV from the measured one and its dE/dP 7 meV per GPa, though a soft crystal's error per GPa can be many times that, and those tests say nothing of a magnet's slopes."}, "notes": ["Its molecules, chains or layers are only weakly bound to one another, so the modulus, and any slope per GPa, is rough.", "The remaining notes are on the crystal's structure and ground state.", "In square sheets of Fe in tetrahedra, r²SCAN gives moments that are too large, and often a gap. Real crystals with such sheets are mostly metals, with smaller moments or, as in FeSe and LiFeAs, no magnetic order.", "r²SCAN+rVV10 can choose the wrong magnetic order, or give one to a crystal that really has none."], "caution": "The crystal's structure or ground state is in some doubt; see the notes after the results.", "values": {"gap_slope_with_pressure_meV_per_GPa": -61.7, "gap_slope_with_log_volume_eV": 1.62, "least_direct_gap_slope_with_log_volume_eV": 1.38, "log_moment_slope_with_log_volume": 0.21, "hydrostatic_bulk_modulus_GPa": 26.3}, "measured": ["Measured on FeS (troilite, P-62c): bulk modulus 82 GPa (single crystal, 298 K, DAC XRD compression).", "Measured on FeS (P-62c): bulk modulus 73 GPa (300 K, compression data)."], "structure": {"cell": {"a": 5.303, "b": 5.51, "c": 5.025}, "sites": [["Fe", "4a", 0.25, 0, 0], ["S", "4g", 0, 0.25, 0.2506]], "relaxed_in": "r²SCAN+rVV10", "starting_structure": "a calculated one from the Open Quantum Materials Database"}, "ground_state": {"method": "r²SCAN+rVV10", "program": "dft", "energy_above_hull_meV_per_atom": 0, "band_gap_eV": 0.55, "magnetic_order": "antiferromagnetic"}, "notes_on_the_results": {"notes": ["With 2% less and more volume (steps of 0.02 in ln V), and the shape and atoms relaxed, in the same magnetic order, the pressure changes by +0.57 and −0.48 GPa, which is a bulk modulus of 26.3 GPa. Each 1% of volume changes a by 0.11%, b by 0.10% and c by 0.79%.", "The r²SCAN+rVV10 gap changes by −33 meV when squeezed and by +32 meV when stretched, so dE/d ln V is 1.62 eV and dE/dP is −61.7 meV per GPa.", "The least direct gap changes by −28 meV when squeezed and by +27 meV when stretched, so its dE/d ln V is 1.38 eV and its dE/dP is −52.3 meV per GPa.", "The integral of the spin density's size, which is 1.62 μB per atom, changes by −0.43% when squeezed and by +0.40% when stretched, so d ln m/d ln V is 0.21.", "The remaining notes are on the crystal's structure and ground state.", "The crystal's relaxation moved far from the starting structure.", "The crystal's relaxation began in space group Cmce with 8 atoms in the primitive cell, and ended within 0.03 Å of the higher symmetry of space group Cmme."]}, "run_times": {"this_property": ["r²SCAN+rVV10 relaxation in a fixed cell, 6 runs (16 atoms, 144 k-points, spin-polarised): from 13 s (1 step) to 29 s (3 steps) on 16 vCPUs (AMD EPYC), summing to 2.0 min.", "r²SCAN+rVV10 single point, 3 runs (8 atoms, 245 k-points, spin-polarised): 11 to 13 s each on 4 vCPUs (AMD EPYC), summing to 36 s.", "r²SCAN+rVV10 single point with band energies, 3 runs (8 atoms, 245 k-points, bands at 32 k-points, spin-polarised): 6 to 7 s each on 16 vCPUs (AMD EPYC), summing to 20 s.", "Together these used 40 vCPU-minutes."]}}